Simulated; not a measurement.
{"formula": "Li3Al3(PO4)3(OH)2F", "space_group": "P1", "property": "Bader charges", "method": {"name": "r²SCAN, with Bader's analysis of the density", "program": "our DFT code", "known_error": "In our tests on over 100 crystals, our DFT code's and VASP's mean charges of an element differed by 0.01 e in the median, and by about 0.3 e at most, in perchlorates, where our DFT code's match a calculation with all the electrons."}, "notes": ["Sites are numbered by element in the order of the structure's list, and are given only where an element's atoms differ by 0.05 e or more.", "A Bader charge is not an oxidation state: in a salt it's usually smaller, and in an alloy it also counts how the atoms share the space.", "Our own script averages the atoms' charges, and gives any maximum of the density on a bond between two like atoms of a non-metal or metalloid to those atoms.", "The remaining notes are on the crystal's structure and ground state.", "The gap in r²SCAN is typically 20 to 30% too narrow, by our tests."], "caution": "The crystal's structure or ground state is in some doubt; see the notes after the results.", "values": {"mean_charges_e": {"Li": 0.91, "Al": 2.62, "H": 0.61, "P": 3.9, "O": -1.62, "F": -0.91}, "charges_of_unlike_sites_e": {"O1": -1.64, "O2": -1.64, "O3": -1.63, "O4": -1.62, "O5": -1.49, "O6": -1.65, "O7": -1.65, "O8": -1.62, "O9": -1.64, "O10": -1.64, "O11": -1.64, "O12": -1.63, "O13": -1.63, "O14": -1.65, "O15": -1.49, "O16": -1.49, "O17": -1.65, "O18": -1.62, "O19": -1.64, "O20": -1.64, "O21": -1.64, "O22": -1.63, "O23": -1.63, "O24": -1.49, "O25": -1.65, "O26": -1.65, "O27": -1.62, "O28": -1.64}, "mean_basin_volumes_Å3": {"Li": 3.1, "Al": 3.2, "H": 1.7, "P": 2.7, "O": 14.1, "F": 12.5}}, "structure": {"cell": {"a": 5.037, "b": 7.079, "c": 14.051, "alpha": 90.99, "beta": 93.4, "gamma": 106.62}, "sites": [["Li", "1a", 0, 0, 0], ["Li", "1a", 0.1846, 0.6678, 0.0516], ["Li", "1a", 0.3317, 0.318, 0.3325], ["Li", "1a", 0.5173, 1.0015, 0.3848], ["Li", "1a", 0.6625, 0.6642, 0.6696], ["Li", "1a", 0.8462, 0.3313, 0.7202], ["Al", "1a", 0.2585, 0.9908, 0.1935], ["Al", "1a", 0.2601, 0.9976, 0.6923], ["Al", "1a", 0.5948, 0.3297, 0.0256], ["Al", "1a", 0.5905, 0.3283, 0.5266], ["Al", "1a", 0.9236, 0.658, 0.3591], ["Al", "1a", 0.926, 0.6602, 0.8612], ["H", "1a", 0.0127, 0.4079, 0.9537], ["H", "1a", 0.343, 0.7377, 0.2851], ["H", "1a", 0.5034, 0.5797, 0.4332], ["H", "1a", 0.6771, 0.075, 0.6199], ["P", "1a", 0.1899, 0.6024, 0.568], ["P", "1a", 0.3228, 0.3837, 0.8183], ["P", "1a", 0.5266, 0.9379, 0.8983], ["P", "1a", 0.6582, 0.7181, 0.1498], ["P", "1a", 0.8595, 0.2684, 0.2318], ["P", "1a", 0.9889, 0.0505, 0.4852], ["O", "1a", 0.0335, 0.1233, 0.2443], ["O", "1a", 0.1511, 0.5296, 0.8052], ["O", "1a", 0.1694, 0.2091, 0.7506], ["O", "1a", 0.1851, 0.6589, 0.4633], ["O", "1a", 0.2268, 0.8229, 0.2978], ["O", "1a", 0.2295, 0.8435, 0.9307], ["O", "1a", 0.2867, 0.1432, 0.4547], ["O", "1a", 0.3278, 0.3234, 0.9228], ["O", "1a", 0.3435, 0.7789, 0.6347], ["O", "1a", 0.3602, 0.4556, 0.5823], ["O", "1a", 0.4846, 0.8631, 0.1368], ["O", "1a", 0.505, 0.5432, 0.0822], ["O", "1a", 0.5109, 0.998, 0.7955], ["O", "1a", 0.5624, 0.1722, 0.264], ["O", "1a", 0.56, 0.1604, 0.631], ["O", "1a", 0.6198, 0.4944, 0.4205], ["O", "1a", 0.6206, 0.4807, 0.7877], ["O", "1a", 0.6651, 0.6599, 0.2541], ["O", "1a", 0.6784, 0.1119, 0.9669], ["O", "1a", 0.7, 0.7927, 0.9114], ["O", "1a", 0.8196, 0.1982, 0.4718], ["O", "1a", 0.8372, 0.8764, 0.4169], ["O", "1a", 0.8434, 0.3297, 0.1293], ["O", "1a", 0.8953, 0.4932, 0.9648], ["O", "1a", 0.8922, 0.5123, 0.599], ["O", "1a", 0.9555, 0.8152, 0.1186], ["O", "1a", 0.9918, 0.9901, 0.5897], ["O", "1a", 1.0102, 0.441, 0.3013], ["F", "1a", 0.3044, 0.1527, 0.0862], ["F", "1a", 0.97, 0.8188, 0.7533]], "relaxed_in": "r²SCAN", "starting_structure": "a calculated one from the Materials Project"}, "ground_state": {"method": "r²SCAN", "program": "our DFT code", "energy_above_hull_meV_per_atom": 1, "magnetic_order": "none"}, "notes_on_the_results": {"notes": ["The remaining notes are on the crystal's structure and ground state.", "The crystal's relaxation moved far from the starting structure."]}, "run_times": {"this_property": ["Our DFT code, r²SCAN single point with Bader charges (52 atoms, 96 k-points): 79 s on 16 vCPUs (Intel Xeon)."]}}